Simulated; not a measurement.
{"formula": "Cs2Se", "space_group": "Pnma", "property": "band gap under pressure", "method": {"name": "r²SCAN+rVV10, from cells of slightly less and more volume with the shape and atoms relaxed, at 0 K", "program": "dft", "known_error": "In our tests of r²SCAN on nine mostly stiff crystals without moments, the gap's dE/d ln V was on average 1.0 eV from the measured one and its dE/dP 7 meV per GPa, though a soft crystal's error per GPa can be many times that."}, "notes": ["The remaining notes are on the crystal's structure and ground state.", "The gap in r²SCAN+rVV10 is typically 20 to 30% too narrow, by our tests."], "structure": {"cell": {"a": 8.61, "b": 5.528, "c": 10.777}, "sites": [["Cs", "4c", 0.0292, 0.25, 0.1806], ["Cs", "4c", 0.1535, 0.25, 0.5729], ["Se", "4c", 0.2411, 0.25, 0.8893]], "relaxed_in": "r²SCAN+rVV10", "starting_structure": "a calculated one from the Materials Project"}, "values": {"gap_slope_with_pressure_meV_per_GPa": 229, "gap_slope_with_log_volume_eV": -2.96, "least_direct_gap_slope_with_log_volume_eV": -3.99, "hydrostatic_bulk_modulus_GPa": 12.9}, "ground_state": {"method": "r²SCAN+rVV10", "program": "dft", "energy_above_hull_meV_per_atom": 0, "band_gap_eV": 2.51, "magnetic_order": "none"}, "notes_on_the_results": {"notes": ["With 2% less and more volume (steps of 0.02 in ln V), and the shape and atoms relaxed, the pressure changes by +0.26 and −0.26 GPa, which is a bulk modulus of 12.9 GPa. Each 1% of volume changes a by 0.84%, b by 0.00% and c by 0.16%.", "The r²SCAN+rVV10 gap changes by +60 meV when squeezed and by −59 meV when stretched, so dE/d ln V is −2.96 eV and dE/dP is 229.0 meV per GPa.", "The least direct gap changes by +80 meV when squeezed and by −79 meV when stretched, so its dE/d ln V is −3.99 eV and its dE/dP is 308.4 meV per GPa."]}, "run_times": {"this_property": ["r²SCAN+rVV10 relaxation in a fixed cell, 8 runs (12 atoms, 90 k-points): from 10 s (1 step) to 23 s (4 steps) on 16 vCPUs (AMD EPYC), summing to 2.1 min.", "r²SCAN+rVV10 single point with band energies, 3 runs (12 atoms, 24 k-points): from 11 s (bands at 54 k-points) to 20 s (bands at 53 k-points) on 16 vCPUs (AMD EPYC), summing to 43 s.", "Together these used 45 vCPU-minutes."]}}